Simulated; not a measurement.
{"fragment": "cyclo[CH(SiH2)CHCHCHCH]", "formula": "SiC5H7", "face": "TaSi₂(10-12)", "about": "Part of a network of reactions for the thermal atomic layer deposition of TaSi2 on itself. The slab was cut from the crystal at rev-vdW-DF2's lattice (a = 4.800, c = 6.586 Å), and is 7.6 Å thick, with its lowest 52% of atoms held and Si outermost. In rev-vdW-DF2 it had the lowest surface energy of 24 endings of 6 low-index faces that aren't polar, each in its smallest cell, at chemical potentials midway between those of the film's equilibria with its two neighbouring solids. In rev-vdW-DF2's tests of this slab with Cl, CO and an adatom, a finer k-mesh than the energies' moved an energy of adsorption by up to 0.009 eV (0.6%), a wider cell (where the site was the same) by 0.01 eV (0.7%), and more held layers by 0.06 eV (3.8%), where the percentages are of those energies' mean size.", "method": "Plane-wave PAW DFT. rev-vdW-DF2 made the structures and vibrations, from starts that learned potentials proposed, and r²SCAN+rVV10, optB88-vdW and RPBE are single points on those structures. optB88-vdW is close kin to rev-vdW-DF2, so their agreement shows little, and RPBE has no dispersion, so it binds large fragments too weakly. A star marks what is adsorbed. Each fragment is alone in its cell on a clean face, where a film that grows is crowded and rough. Energies are electronic, with no zero-point energy unless they say so. The slab is Ta27Si60, with its lowest 45 atoms held, in a cell of 1.53 nm² by 25 Å, with a dipole correction. Its k-mesh is 2×2 shifted for structures and 3×3 shifted for energies, which are extrapolated from a Gaussian smearing of 0.2 eV. Each energy had a search for lower electronic states. rev-vdW-DF2's also tested for a magnet, and the other methods have spin only where it found one. Free molecules and solids were relaxed in rev-vdW-DF2 too, in cells and meshes of their own, and each method has one cutoff for them and the slab. Atoms count as bonded within 1.22 times the sum of their covalent radii plus 0.1 Å, and hollows of different stacking aren't told apart. Wavenumbers are with the slab held still, so by the reduced mass the stretch of a bond to one of its atoms is too low, by up to about half where that atom is much the lighter.", "search": "The learned potential PET-MAD relaxed 112 starts, which were made by docking it at random sites. It then tried 96 changes to the lowest. Another learned potential relaxed 144 more starts. DFT relaxed 2 of the proposed structures.", "known_errors": ["Against 9 binding energies of H, O and small molecules on Ru, Rh and Ir, derived from measurements, the mean absolute error was 0.33 eV (29% of the mean size) in rev-vdW-DF2, 0.49 (43%) in r²SCAN+rVV10, 0.33 (29%) in optB88-vdW and 0.29 (25%) in RPBE. In rev-vdW-DF2, all of them were too strong. RPBE's error is mostly that of NH₃ and two alkanes, which it binds too weakly or not at all. In rev-vdW-DF2, 7 differences between them of over 0.2 eV (0.61 on average) were 25% off, and 100% had the right sign. So rev-vdW-DF2 missed our pass mark (0.2 eV and 25%, with differences under 50% off and 85% right in sign). Trends between faces are barely tested. No measured case had a halogen, a precursor or a large ligand, or was on Mo or a compound.", "A random 75 early fragments were searched again, about three times as hard and from another seed. In rev-vdW-DF2 that found a state over 0.1 eV lower (3% of a mean formation energy) in 6 of them, by at most 0.8 eV. The larger ones among them had had about 50 to 65 starts on PET-MAD, where later ones have 112."], "first_starts_that_became_something_else_on_PET-MAD": {"[CH]1[CH][CH]2[SiH2][CH]2[CH]1*": 13, "cyclo[CH(SiH)CHCHCHCH]* + H*": 6, "(Cp)* + SiH2*": 2, "cyclo[CCHCH(SiH2)CHCH]* + H*": 1}, "formation_energy_eV": {"reaction": "SiH4(g) + 5 CH4(g) → cyclo[CH(SiH2)CHCHCHCH]* + 8.5 H2(g)", "rev-vdW-DF2": 3.94, "r²SCAN+rVV10": 4.51, "optB88-vdW": 4.1, "RPBE": 6.1, "range": "2.16 eV, 46% of their mean size (0.57 eV without RPBE)", "signs": "agree"}, "in_rev-vdW-DF2": {"bonded": "Si to 1 Si and 2 Ta; H to 1 Ta; C to 1 Si (×2); C to 1 Ta", "bonds_to_the_slab_Å": {"Si1–Ta(s)": [2.67, 2.83], "Si1–Si(s)": [2.72], "H2–Ta(s)": [1.93], "C6–Si(s)": [1.94], "C10–Ta(s)": [2.78], "C12–Si(s)": [1.93]}, "own_bonds_Å": {"Si1–H2": 1.64, "Si1–H3": 1.5, "Si1–C4": 1.94, "C4–C6": 1.54, "C6–C8": 1.51, "C8–C10": 1.37, "C4–C12": 1.55, "C10–C12": 1.5}, "bader_charge_e": -1.58, "bader_charges_e": {"Si1": 1.51, "C4": -0.58, "C6": -0.56, "C8": -0.14, "C10": -0.14, "C12": -0.6}, "work_function_eV": {"clean": 4.94, "with_it": 4.44}, "d_band_centre_of_the_bonded_atoms_when_clean_eV": 0.61, "largest_move_of_a_slab_atom_Å": 0.23, "poses_and_their_eV_above_it_on_the_structures_mesh": [["Si to 1 Si and 2 Ta; H to 1 Ta; C to 1 Si (×2); C to 1 Ta", 0.0], ["Si to 1 Si and 1 Ta; H to 1 Ta; C to 1 Si (×2); C to 1 Ta (×2)", 0.66]], "structure_Å": "Si1 0.00 0.00 1.21; H2 0.87 -1.39 1.14; H3 0.79 0.61 2.34; C4 -1.56 -0.82 2.03; H5 -1.51 -0.62 3.12; C6 -1.66 -2.34 1.78; H7 -1.19 -2.96 2.56; C8 -3.14 -2.59 1.59; H9 -3.60 -3.57 1.70; C10 -3.81 -1.41 1.38; H11 -4.89 -1.31 1.31; C12 -2.87 -0.24 1.45; H13 -3.26 0.62 2.01; Ta(s) -0.14 1.21 -1.16; Ta(s) 1.24 -1.64 -0.73; Si(s) 2.29 0.77 -0.04; Si(s) -1.08 -2.93 0.02; Ta(s) -3.42 -2.40 -1.18; Si(s) -2.50 0.32 -0.36"}, "run_times": ["a search for a fragment's poses with the learned potential PET-MAD (100 atoms): 1,432 s on 16 vCPUs (Intel Xeon).", "relaxations with a learned potential, and not DFT (100 atoms): 21 s on one shared H100.", "rev-vdW-DF2 relaxation of a slab, 3 runs (87 to 100 atoms): 36 to 188 s each on 16 vCPUs (AMD EPYC, Intel Xeon).", "rev-vdW-DF2 single point on a slab, with a search for lower electronic states, 3 runs (87 to 100 atoms): 24 to 673 s each on 16 vCPUs (AMD EPYC, Intel Xeon).", "r²SCAN+rVV10 single point on a slab, with a search for lower electronic states, 2 runs (87 to 100 atoms): 135 to 222 s each on 16 vCPUs (AMD EPYC).", "optB88-vdW single point on a slab, with a search for lower electronic states, 2 runs (87 to 100 atoms): 43 to 115 s each on 16 vCPUs (AMD EPYC, Intel Xeon).", "RPBE single point on a slab, with a search for lower electronic states, 2 runs (87 to 100 atoms): 48 to 80 s each on 16 vCPUs (AMD EPYC, Intel Xeon).", "rev-vdW-DF2 force constants of an adsorbate by finite differences in the DFT code, 3 runs (100 atoms): 662 to 1,546 s each on 16 vCPUs (AMD EPYC, Intel Xeon)."]}